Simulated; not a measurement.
{"series": "Ions by the loss of NMe2 from M(NH2)(NMe2)2, in the gas", "what_changes": "the central atom, M", "about": "These values are gathered from the members' own records, and the series may have further members that aren't given here. A pair of members is compared in the methods that have both. The methods disagree on it if two put it in opposite orders, each by more than any stated margin, and it's otherwise too close to tell if one is within that margin. Signs are counted likewise. A percentage is null where the mean size is within the margin. Agreement between methods doesn't show that they're right.", "quantities": [{"quantity": "the threshold at 0 K of dissociative attachment, with the electron on what is lost, in eV", "methods_and_checks": ["A threshold is the least energy that an electron has to bring for the parts at rest, with no barrier or resonance calculated, and a negative one means that the step gives out energy. Single points in PySCF, in a triple-zeta basis with diffuse functions (quadruple zeta for CCSD(T)), on ωB97X-D3(BJ) structures, with a shared spin–orbit shift and, unless the value is vertical, zero-point energy. A member may never have been made. Each ion has the lowest form that any start reached. Other isomers weren't searched for, and may lie lower. Thresholds of attachment aren't checked against measurements."], "members": [{"member": "e⁻ + Y(NH2)(NMe2)2 → Y(NH2)(NMe2) + NMe2⁻", "ωB97M-V": 3.15, "PBE0-D3(BJ)": 3.02, "r²SCAN-D4": 2.93, "B2GP-PLYP-D3(BJ)": 3.14, "CCSD(T)": 3.13}, {"member": "e⁻ + La(NH2)(NMe2)2 → La(NH2)(NMe2) + NMe2⁻", "ωB97M-V": 3.05, "PBE0-D3(BJ)": 2.93, "r²SCAN-D4": 2.83, "B2GP-PLYP-D3(BJ)": 3.04, "CCSD(T)": 2.97}, {"member": "e⁻ + Ti(NH2)(NMe2)2 → Ti(NH2)(NMe2) + NMe2⁻", "note": "Ti(NH2)(NMe2) keeps 1 imaginary mode, of up to 124i cm⁻¹, which pushing the atoms that way didn't remove.", "ωB97M-V": 3.07, "PBE0-D3(BJ)": 3.05, "r²SCAN-D4": 3.04, "B2GP-PLYP-D3(BJ)": 3.19}, {"member": "e⁻ + Zr(NH2)(NMe2)2 → Zr(NH2)(NMe2) + NMe2⁻", "note": "The methods disagree on the spin of Zr(NH2)(NMe2): the triplet is lower in PBE0-D3(BJ) and r²SCAN-D4, by up to 0.04 eV. The relaxed Zr(NH2)(NMe2) is taken as the singlet in every method. In ωB97M-V, Zr(NH2)(NMe2) is a mixture of spins (⟨S²⟩ is 0.56, against 0.00 for a pure singlet), and no energy is corrected for that.", "ωB97M-V": 3.47, "PBE0-D3(BJ)": 3.51, "r²SCAN-D4": 3.43, "B2GP-PLYP-D3(BJ)": 3.65}, {"member": "e⁻ + Hf(NH2)(NMe2)2 → Hf(NH2)(NMe2) + NMe2⁻", "ωB97M-V": 3.22, "PBE0-D3(BJ)": 3.41, "r²SCAN-D4": 3.64, "B2GP-PLYP-D3(BJ)": 3.36}, {"member": "e⁻ + Si(NH2)(NMe2)2 → Si(NH2)(NMe2) + NMe2⁻", "ωB97M-V": 1.25, "PBE0-D3(BJ)": 1.49, "r²SCAN-D4": 1.48, "B2GP-PLYP-D3(BJ)": 1.41, "CCSD(T)": 1.34}], "agreement": {"margin": 0.05, "all methods": {"on_each_member's_sign": {"agree": 6, "disagree": 0}, "on_each_pair's_order": {"agree": 12, "disagree": 2, "too_close_to_tell": 1}}, "PBE0-D3(BJ) against ωB97M-V": {"on_each_member's_sign": {"agree": 6, "disagree": 0}, "on_each_pair's_order": {"agree": 13, "disagree": 0, "too_close_to_tell": 2}, "mean_difference": 0.0333, "mean_absolute_difference_as_percent_of_the_mean_size": 4.3, "mean_absolute_difference_in_changes_between_members_as_percent_of_their_mean_size": 24.3}, "r²SCAN-D4 against ωB97M-V": {"on_each_member's_sign": {"agree": 6, "disagree": 0}, "on_each_pair's_order": {"agree": 12, "disagree": 2, "too_close_to_tell": 1}, "mean_difference": 0.0233, "mean_absolute_difference_as_percent_of_the_mean_size": 6.7, "mean_absolute_difference_in_changes_between_members_as_percent_of_their_mean_size": 39.0}, "B2GP-PLYP-D3(BJ) against ωB97M-V": {"on_each_member's_sign": {"agree": 6, "disagree": 0}, "on_each_pair's_order": {"agree": 13, "disagree": 0, "too_close_to_tell": 2}, "mean_difference": 0.0967, "mean_absolute_difference_as_percent_of_the_mean_size": 3.6, "mean_absolute_difference_in_changes_between_members_as_percent_of_their_mean_size": 12.7}, "CCSD(T) against ωB97M-V": {"on_each_member's_sign": {"agree": 3, "disagree": 0}, "on_each_pair's_order": {"agree": 3, "disagree": 0}, "mean_difference": -0.00333, "mean_absolute_difference_as_percent_of_the_mean_size": 2.6, "mean_absolute_difference_in_changes_between_members_as_percent_of_their_mean_size": 8.9}}}, {"quantity": "the threshold at 0 K of dissociative ionisation, in eV", "methods_and_checks": ["A threshold is the least energy that an electron has to bring for the parts at rest, with no barrier or resonance calculated, and a negative one means that the step gives out energy. Single points in PySCF, in a triple-zeta basis with diffuse functions (quadruple zeta for CCSD(T)), on ωB97X-D3(BJ) structures, with a shared spin–orbit shift and, unless the value is vertical, zero-point energy. A member may never have been made. Each ion has the lowest form that any start reached. Other isomers weren't searched for, and may lie lower. The check that follows covers only the members that are marked as within it. On 16 measured thresholds of dissociative ionisation (of halomethanes, three hydrides and three carbonyls), ωB97M-V is off by a mean of 0.25 eV (2.1%), which passes the limit of 3% that was set beforehand, as do its trends."], "members": [{"member": "e⁻ + Y(NH2)(NMe2)2 → Y(NH2)(NMe2)⁺ + NMe2 + 2 e⁻", "ωB97M-V": 8.85, "PBE0-D3(BJ)": 8.71, "r²SCAN-D4": 8.58, "B2GP-PLYP-D3(BJ)": 8.92, "CCSD(T)": 9.0}, {"member": "e⁻ + La(NH2)(NMe2)2 → La(NH2)(NMe2)⁺ + NMe2 + 2 e⁻", "ωB97M-V": 8.14, "PBE0-D3(BJ)": 8.04, "r²SCAN-D4": 7.91, "B2GP-PLYP-D3(BJ)": 8.22, "CCSD(T)": 8.21}, {"member": "e⁻ + Ti(NH2)(NMe2)2 → Ti(NH2)(NMe2)⁺ + NMe2 + 2 e⁻", "ωB97M-V": 9.52, "PBE0-D3(BJ)": 9.45, "r²SCAN-D4": 9.49, "B2GP-PLYP-D3(BJ)": 9.62}, {"member": "e⁻ + Zr(NH2)(NMe2)2 → Zr(NH2)(NMe2)⁺ + NMe2 + 2 e⁻", "ωB97M-V": 9.6, "PBE0-D3(BJ)": 9.52, "r²SCAN-D4": 9.43, "B2GP-PLYP-D3(BJ)": 9.68}, {"member": "e⁻ + Hf(NH2)(NMe2)2 → Hf(NH2)(NMe2)⁺ + NMe2 + 2 e⁻", "ωB97M-V": 9.8, "PBE0-D3(BJ)": 9.67, "r²SCAN-D4": 9.69, "B2GP-PLYP-D3(BJ)": 9.8}, {"member": "e⁻ + Si(NH2)(NMe2)2 → Si(NH2)(NMe2)⁺ + NMe2 + 2 e⁻", "ωB97M-V": 9.68, "PBE0-D3(BJ)": 9.65, "r²SCAN-D4": 9.53, "B2GP-PLYP-D3(BJ)": 9.67, "CCSD(T)": 9.8}], "agreement": {"margin": 0.05, "all methods": {"on_each_member's_sign": {"agree": 6, "disagree": 0}, "on_each_pair's_order": {"agree": 11, "disagree": 1, "too_close_to_tell": 3}}, "PBE0-D3(BJ) against ωB97M-V": {"on_each_member's_sign": {"agree": 6, "disagree": 0}, "on_each_pair's_order": {"agree": 14, "disagree": 0, "too_close_to_tell": 1}, "mean_difference": -0.0917, "mean_absolute_difference_as_percent_of_the_mean_size": 1.0, "mean_absolute_difference_in_changes_between_members_as_percent_of_their_mean_size": 6.9}, "r²SCAN-D4 against ωB97M-V": {"on_each_member's_sign": {"agree": 6, "disagree": 0}, "on_each_pair's_order": {"agree": 13, "disagree": 1, "too_close_to_tell": 1}, "mean_difference": -0.16, "mean_absolute_difference_as_percent_of_the_mean_size": 1.7, "mean_absolute_difference_in_changes_between_members_as_percent_of_their_mean_size": 14.5}, "B2GP-PLYP-D3(BJ) against ωB97M-V": {"on_each_member's_sign": {"agree": 6, "disagree": 0}, "on_each_pair's_order": {"agree": 13, "disagree": 0, "too_close_to_tell": 2}, "mean_difference": 0.0533, "mean_absolute_difference_as_percent_of_the_mean_size": 0.6, "mean_absolute_difference_in_changes_between_members_as_percent_of_their_mean_size": 7.4}, "CCSD(T) against ωB97M-V": {"on_each_member's_sign": {"agree": 3, "disagree": 0}, "on_each_pair's_order": {"agree": 3, "disagree": 0}, "mean_difference": 0.113, "mean_absolute_difference_as_percent_of_the_mean_size": 1.3, "mean_absolute_difference_in_changes_between_members_as_percent_of_their_mean_size": 5.2}}}, {"quantity": "the threshold at 0 K of dissociative attachment, with the electron on what remains, in eV", "methods_and_checks": ["A threshold is the least energy that an electron has to bring for the parts at rest, with no barrier or resonance calculated, and a negative one means that the step gives out energy. Single points in PySCF, in a triple-zeta basis with diffuse functions (quadruple zeta for CCSD(T)), on ωB97X-D3(BJ) structures, with a shared spin–orbit shift and, unless the value is vertical, zero-point energy. A member may never have been made. Each ion has the lowest form that any start reached. Other isomers weren't searched for, and may lie lower. Thresholds of attachment aren't checked against measurements."], "members": [{"member": "e⁻ + Y(NH2)(NMe2)2 → Y(NH2)(NMe2)⁻ + NMe2", "ωB97M-V": 2.86, "PBE0-D3(BJ)": 2.78, "r²SCAN-D4": 2.76, "B2GP-PLYP-D3(BJ)": 2.88, "CCSD(T)": 2.72}, {"member": "e⁻ + La(NH2)(NMe2)2 → La(NH2)(NMe2)⁻ + NMe2", "ωB97M-V": 2.9, "PBE0-D3(BJ)": 2.8, "r²SCAN-D4": 2.77, "B2GP-PLYP-D3(BJ)": 2.9, "CCSD(T)": 2.71}, {"member": "e⁻ + Ti(NH2)(NMe2)2 → Ti(NH2)(NMe2)⁻ + NMe2", "note": "In the reference determinant of B2GP-PLYP-D3(BJ), Ti(NH2)(NMe2)⁻ is a mixture of spins (⟨S²⟩ is 1.39, against 0.75 for a pure doublet), which makes B2GP-PLYP-D3(BJ) less sure.", "ωB97M-V": 3.14, "PBE0-D3(BJ)": 3.17, "r²SCAN-D4": 3.22, "B2GP-PLYP-D3(BJ)": 3.43}, {"member": "e⁻ + Zr(NH2)(NMe2)2 → Zr(NH2)(NMe2)⁻ + NMe2", "note": "In the reference determinant of B2GP-PLYP-D3(BJ), Zr(NH2)(NMe2)⁻ is a mixture of spins (⟨S²⟩ is 0.98, against 0.75 for a pure doublet), which makes B2GP-PLYP-D3(BJ) less sure.", "ωB97M-V": 3.48, "PBE0-D3(BJ)": 3.49, "r²SCAN-D4": 3.45, "B2GP-PLYP-D3(BJ)": 3.67}, {"member": "e⁻ + Hf(NH2)(NMe2)2 → Hf(NH2)(NMe2)⁻ + NMe2", "ωB97M-V": 3.68, "PBE0-D3(BJ)": 3.64, "r²SCAN-D4": 3.66, "B2GP-PLYP-D3(BJ)": 3.8}], "agreement": {"margin": 0.05, "all methods": {"on_each_member's_sign": {"agree": 5, "disagree": 0}, "on_each_pair's_order": {"agree": 9, "disagree": 0, "too_close_to_tell": 1}}, "PBE0-D3(BJ) against ωB97M-V": {"on_each_member's_sign": {"agree": 5, "disagree": 0}, "on_each_pair's_order": {"agree": 9, "disagree": 0, "too_close_to_tell": 1}, "mean_difference": -0.036, "mean_absolute_difference_as_percent_of_the_mean_size": 1.6, "mean_absolute_difference_in_changes_between_members_as_percent_of_their_mean_size": 15.8}, "r²SCAN-D4 against ωB97M-V": {"on_each_member's_sign": {"agree": 5, "disagree": 0}, "on_each_pair's_order": {"agree": 9, "disagree": 0, "too_close_to_tell": 1}, "mean_difference": -0.04, "mean_absolute_difference_as_percent_of_the_mean_size": 2.2, "mean_absolute_difference_in_changes_between_members_as_percent_of_their_mean_size": 22.5}, "B2GP-PLYP-D3(BJ) against ωB97M-V": {"on_each_member's_sign": {"agree": 5, "disagree": 0}, "on_each_pair's_order": {"agree": 9, "disagree": 0, "too_close_to_tell": 1}, "mean_difference": 0.124, "mean_absolute_difference_as_percent_of_the_mean_size": 3.9, "mean_absolute_difference_in_changes_between_members_as_percent_of_their_mean_size": 33.8}, "CCSD(T) against ωB97M-V": {"on_each_member's_sign": {"agree": 2, "disagree": 0}, "on_each_pair's_order": {"agree": 0, "disagree": 0, "too_close_to_tell": 1}, "mean_difference": -0.165, "mean_absolute_difference_as_percent_of_the_mean_size": 5.7, "mean_absolute_difference_in_changes_between_members_as_percent_of_their_mean_size": null}}}]}